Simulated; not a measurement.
{"formula": "Sr2YFe3O8", "space_group": "P4/mmm", "property": "dielectric response", "method": {"name": "r²SCAN+U (U = 2.5 eV on Fe) finite displacements for the vibrations and the Born charges, by forces and Berry phases, and HSE06 perturbation theory for the electronic permittivity, at 0 K, in its magnetic order", "program": "dft", "known_error": "In our tests of this method on magnetic insulators in which HSE06 gave a value, most of them with a U, the electronic permittivity was typically 5% from the measured one (12 crystals, whose mean errors reached 10%), and the static one typically 7% (15, many measured at room temperature, whose mean errors reached 21%)."}, "notes": ["Perturbation theory here doesn't take r²SCAN with spin, so the electronic permittivity is HSE06's, on the same structure.", "The indices and the reflectance, at normal incidence, hold well below the gap and above the vibrations, and the polarisability is by Clausius and Mossotti's relation. A single permittivity is a mean over directions, and the single index and the reflectance follow from the mean electronic permittivity. The principal indices are listed lowest first, and the birefringence is their spread.", "Tensors have x along a and y in the plane of a and b, and a Born tensor is that of the atom at its site's listed position, with a row for each direction of the field. An element's sites are numbered in the structure's order.", "The listed frequencies are harmonic, at Γ and transverse, with each degenerate set given once. Stability away from Γ wasn't calculated.", "The remaining notes are on the crystal's structure and ground state.", "In our tests on oxides, the gap in r²SCAN with a U missed measured ones by 0.5 eV on average, and was about as often too wide as too narrow.", "r²SCAN+U can choose the wrong magnetic order, or give one to a crystal that really has none."], "structure": {"cell": {"a": 3.862, "c": 11.723}, "sites": [["Sr", "2g", 0, 0, 0.3482], ["Y", "1a", 0, 0, 0], ["Fe", "1d", 0.5, 0.5, 0.5], ["Fe", "2h", 0.5, 0.5, 0.163], ["O", "2e", 0, 0.5, 0.5], ["O", "2h", 0.5, 0.5, 0.3199], ["O", "4i", 0, 0.5, 0.119]], "relaxed_in": "r²SCAN+U (U = 2.5 eV on Fe)", "starting_structure": "a calculated one from the Materials Project"}, "values": {"static_permittivity": 21.3, "electronic_permittivity": 4.66, "ionic_permittivity": 16.6, "refractive_index": 2.16, "principal_refractive_indices": [2.131, 2.172, 2.172], "birefringence": 0.041, "reflectance_below_the_gap": 0.135, "electronic_polarisability_Å3_per_formula_unit": 22.9, "static_permittivity_tensor": [[20.5, 0, 0], [0, 20.5, 0], [0, 0, 22.7]], "electronic_permittivity_tensor": [[4.72, 0, 0], [0, 4.72, 0], [0, 0, 4.54]], "born_charges_e": [{"site": "Sr", "mean": 2.5, "tensor": [[2.55, 0, 0], [0, 2.55, 0], [0, 0, 2.4]]}, {"site": "Y", "mean": 3.99, "tensor": [[3.69, 0, 0], [0, 3.69, 0], [0, 0, 4.61]]}, {"site": "Fe1", "mean": 4.13, "tensor": [[4.39, 0, 0], [0, 4.39, 0], [0, 0, 3.61]]}, {"site": "Fe2", "mean": 3.19, "tensor": [[3.58, 0, 0], [0, 3.58, 0], [0, 0, 2.42]]}, {"site": "O1", "mean": -2.63, "tensor": [[-3.83, 0, 0], [0, -2.14, 0], [0, 0, -1.91]]}, {"site": "O2", "mean": -2.13, "tensor": [[-1.62, 0, 0], [0, -1.62, 0], [0, 0, -3.17]]}, {"site": "O3", "mean": -2.5, "tensor": [[-3.3, 0, 0], [0, -2.27, 0], [0, 0, -1.92]]}], "infrared_active_frequencies_cm-1": [77, 103, 173, 184, 192, 241, 255, 297, 309, 332, 476, 536, 644, 678], "permittivity_that_each_adds": [1.48, 3.18, 2.57, 0.03, 0.08, 1.61, 0.01, 1.5, 4.19, 1.08, 0.02, 0.38, 0.34, 0.16], "other_optical_frequencies_cm-1": [101, 139, 165, 171, 233, 237, 256, 326, 349, 484, 528, 723], "highest_polar_longitudinal_frequency_cm-1": 733}, "ground_state": {"method": "r²SCAN+U", "program": "dft", "energy_above_hull_meV_per_atom": 0, "magnetic_order": "antiferromagnetic"}, "notes_on_the_results": {"notes": ["Of the 16.6 that the ions add to the mean permittivity, 4.19 comes from the vibration at 309 cm⁻¹ (kinetic energy 70% O and 27% Fe), 3.18 from that at 103 cm⁻¹ (51% Sr, 26% O, 12% Fe and 11% Y) and 2.57 from that at 173 cm⁻¹ (32% O, 30% Sr and 28% Fe). The lowest vibration that adds 0.1 or more is at 77 cm⁻¹ (37% Sr, 27% Y, 19% Fe and 17% O), and adds 1.48. The polar vibrations' mean frequency, weighted by what each adds and taken over inverse squares, is 150 cm⁻¹.", "The lowest optical vibration's kinetic energy is 37% Sr, 27% Y, 19% Fe and 17% O, and the highest one's 86% O and 14% Fe.", "The structure's symmetry forbids piezoelectricity.", "For comparison, the crystal was relaxed again and calculated wholly in PBEsol, with a U of 3.5 eV on Fe. Its volume there is 1.5% smaller. Its gap on the k-mesh is then 1.10 eV. That gives a mean electronic permittivity of 6.11 and a static one of 24.8, with the lowest vibration at 72 cm⁻¹. That relaxation, and any run in PBEsol with phonons or Berry phases, count in this record's times, but not in its values."]}, "run_times": {"this_property": ["r²SCAN+U finite-difference Γ-point phonons with their ground state (28 atoms, 75 k-points, spin-polarised): 8.3 min on 16 vCPUs (AMD EPYC).", "r²SCAN+U single point with Berry-phase polarisation, 19 runs (28 atoms, 6×6×6 k-mesh, spin-polarised): 24 s to 2.3 min each on 16 vCPUs (AMD EPYC), summing to 21 min.", "HSE06 single point (28 atoms, 25 k-points, spin-polarised): 69 s on 16 vCPUs (AMD EPYC).", "HSE06 DFPT permittivity and Born charges with their ground state (28 atoms, 25 k-points, further k-points of its own for the field's response, spin-polarised): 7.0 min on 32 vCPUs (AMD EPYC).", "PBEsol+U single point (28 atoms, 25 k-points, spin-polarised): 16 s on 4 vCPUs (AMD EPYC).", "PBEsol+U single point (28 atoms, 147 k-points, spin-polarised): 16 s on 16 vCPUs (AMD EPYC).", "PBEsol+U relaxation (28 atoms, 25 k-points, spin-polarised, 7 steps): 12 s on 16 vCPUs (AMD EPYC).", "PBEsol+U single point with band energies, 2 runs (28 atoms, 147 k-points, spin-polarised): 18 s (bands at 16 k-points) and 22 s (bands at 33 k-points) on 16 vCPUs (AMD EPYC).", "PBEsol+U DFPT Γ-point phonons, permittivity and Born charges with their ground state (28 atoms, 64 k-points, further k-points of its own for the field's response, spin-polarised): 3.8 min on 16 vCPUs (AMD EPYC).", "Together these used 13 vCPU-hours."]}}